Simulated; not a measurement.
{"formula": "Sc5Ge4", "space_group": "Pnma", "property": "phonon-limited electrical resistivity", "method": {"name": "Harmonic phonons and their coupling to the electrons by linear response in PBEsol, without spin–orbit coupling, and then the Boltzmann equation, whose result our own script scales to the converged plasma energy", "program": "dft", "known_error": "In our tests on 16 compounds, which were without spin–orbit coupling, it gave 0.45 to 1.6 times the measured resistivities, and typically 0.75 times."}, "notes": ["The mesh of phonons stands for a supercell 14 Å wide. The electrons' smearing of 0.4 eV, with which the phonons were calculated, can hide a weak charge-density wave. For the sums over the Fermi surface, the phonons and their coupling were interpolated onto a much denser mesh.", "The resistivity that is given without an axis is the inverse of the conductivity's mean over directions, the mean free path is a mean too, and the plasma energy a root mean square.", "In our tests on 19 superconductors, which were without spin–orbit coupling, λ in PBEsol missed the value inferred from experiment by a factor of 1.4 on average.", "It's in PBEsol since the DFT code's linear response in r²SCAN, as we've set it up, could have outlasted the time that we give a run."], "caution": "Some of these results are doubtful; see the notes after them.", "structure": {"cell": {"a": 7.162, "b": 13.773, "c": 7.228}, "sites": [["Sc", "4c", 0.2128, 0.25, 0.0025], ["Sc", "8d", 0.0332, 0.1009, 0.6762], ["Sc", "8d", 0.1204, 0.6191, 0.8384], ["Ge", "4c", 0.08, 0.25, 0.3801], ["Ge", "4c", 0.3406, 0.25, 0.6412], ["Ge", "8d", 0.2199, 0.0434, 0.0312]], "relaxed_in": "r²SCAN", "starting_structure": "a calculated one from the Materials Project"}, "values": {"resistivity_300K_microohm_cm": 160, "resistivity_by_axis_300K_microohm_cm": {"a": 160, "b": 370, "c": 100}, "resistivity_rise_300K_percent_per_K": 0.36, "resistivity_77K_microohm_cm": 26, "resistivity_of_8nm_wire_along_best_of_three_axes_300K_microohm_cm": 120, "current_weighted_mean_free_path_300K_nm": 2.5, "drude_lifetime_300K_fs": 10, "electronic_thermal_conductivity_by_wiedemann_franz_300K_W_per_m_K": 4.6, "plasma_energy_eV": 1.7, "plasma_energy_by_axis_eV": {"a": 1.8, "b": 1.2, "c": 2.1}, "root_mean_square_fermi_speed_1e6_m_per_s": 0.2, "states_of_both_spins_at_fermi_level_per_eV_per_atom": 0.54, "electron_phonon_coupling_lambda": 0.41, "transport_electron_phonon_coupling": 0.4, "phonon_energy_below_which_half_of_the_transport_coupling_lies_meV": 16, "phonon_energy_below_which_half_of_the_resistivity_at_77K_lies_meV": 12}, "ground_state": {"method": "r²SCAN", "program": "dft", "energy_above_hull_meV_per_atom": 0, "magnetic_order": "none"}, "notes_on_the_results": {"notes": ["The values aren't for the structure given, but for the one to which it relaxes again in PBEsol, where its volume is 3.5% smaller and its atoms move by up to 0.20 Å.", "In μΩ cm, the resistivity is 1207 times the transport coupling, λ_tr, over the square of the plasma energy in eV, times 0.96 for how fully 300 K excites the phonons, and times 1.04 for the rest: the current favours the states that scatter least, and the bands change within kT of the Fermi level. The rise with temperature and the value at 77 K are by Ziman's formula, which at 77 K lay 10 to 80% above the full Boltzmann equation in our tests.", "The mean free path is so short that a real crystal's resistivity would begin to saturate, below the value given. The wire is a square one along c, the best of three directions at right angles, whose walls scatter every electron diffusely. Wires in other directions may differ: in our two tests on cubic metals, they gave up to 7% more in NiAl, and about twice as much in ReO₃.", "The mean free path isn't scaled to the converged plasma energy, and its convergence with the mesh for the Fermi surface wasn't checked. With an eighth of the points on the mesh for the Fermi surface, the resistivity comes out 2% higher, and changes by up to 7% along single directions, and the wire's differs by 1%. That is usually mostly the coarser mesh's own error, and no error bar. The full mesh's density of states is within 3% of the converged one. The phonons' own mesh wasn't refined. At q = (0, 0, 0.5), q = (0, 0.5, 0), q = (0, 0.5, 0.5), q = (0.5, 0, 0.5), q = (0.5, 0.5, 0) and q = (0.5, 0.5, 0.5) in the reciprocal axes of the cell that is given, where a distortion would double the primitive cell, the phonons are merely interpolated, so an instability there could be missed."]}, "run_times": {"this_property": ["PBEsol single point (36 atoms, 18 k-points): 22 s on 4 vCPUs (AMD EPYC).", "PBEsol single point (36 atoms, 144 k-points): 30 s on 16 vCPUs (AMD EPYC).", "PBEsol relaxation (36 atoms, 72 k-points, 7 steps): 36 s on 16 vCPUs (AMD EPYC).", "PBEsol DFPT electron–phonon coupling with its ground state, Boltzmann resistivity and Eliashberg equations (36 atoms, 32 k-points, 4-point q-mesh, 864-point fine k- and q-mesh): 2.6 h on 60 vCPUs (Intel Xeon).", "Together these used 154 vCPU-hours."]}}